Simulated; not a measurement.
{"material": "amorphous SiO₂/largely crystalline HfO₂ with an oxide layer of 75% Mo and 25% Sc", "family": "dipole layers between amorphous silica and largely crystalline hafnia", "design": {"dopant": "Sc", "codopant": "Mo", "share": 75}, "added_cations_1e14_per_cm2": {"Mo": 5.44, "Sc": 1.81}, "method": "Learned potentials made this structure. NEP89 quenched the two films, and PET-MAD relaxed them, and then, with every mass set to 25 u, melted the middle of the stack at 5000 K, held it at 3200 K for 4.5 ps, cooled it to 1400 K in 9 ps and then to 100 K, and relaxed it. r²SCAN at 500 eV (PAW, Γ point, dipole correction) then relaxed it for up to 12 steps, towards 0.12 eV/Å. Atoms tagged 0 stayed where the potentials put them, and those tagged 2 moved as one body. The undoped stacks' and crystalline oxides' values were calculated beforehand in the DFT code, with the same PAW files. A threshold shift is the vacuum step of a blank, which is the same stack with a layer of HfO₂, less this stack's.", "check_against_measurements": "This method missed its check: for six elements, differences between mean shifts were 0.32 V off, where 0.25 was allowed and predicting no change gives 0.44. That supports a large change's direction, and not its size. The other quantities are unchecked. No measured shift was compared for Mo. Measured with Sc alone, in other stacks: −0.05 V for a whole film of its oxide, with fixed charge taken out (Adachi et al., ECS Transactions 11(4), 157, 2007).", "limits": "There is no silicon channel, gate metal or fixed charge, and the layer was put at the interface by hand. The potentials have no explicit long-range electrostatics. PET-MAD's energies favour large dipoles more than r²SCAN's do, so it probably exaggerates differences between layers. The slab's free faces can set its gap. The melt's height is fixed by an assumed volume for each oxide, which the added thickness mostly repeats.", "note": "This is one small glass. Its step scatters from glass to glass by 0.6 to 1.2 V, depending on the layer, so only the mean of many is a prediction. A state's shares are as the DFT code divides it among the atoms, and another division would give other shares.", "zero_of_the_shifts": "The blank only adds HfO₂ to HfO₂, which should shift nothing, yet its vacuum step lies 0.26 ± 0.05 V from that of the stack with no layer, for an unknown cause. So the zero of these shifts is unsure by about that much, and those from the blank were mostly more negative than the measured ones. This layer's mean shift is negative from the blank and positive from the stack with no layer, so the calculation doesn't show which way it moves a threshold.", "threshold_shift_of_all_cells_V": {"mean": -0.142, "standard_error": 0.07, "cells": 127, "mean_from_the_stack_with_no_layer": 0.121}, "r2SCAN": {"vacuum_step_hafnia_less_silica_eV": -1.607, "slab_gap_eV": 1.828, "highest_filled_state_shares": {"O": 0.95, "Si": 0.0, "Hf": 0.04, "Mo": 0.01, "Sc": 0.0}, "lowest_empty_state_shares": {"O": 0.35, "Si": 0.0, "Hf": 0.04, "Mo": 0.61, "Sc": 0.0}, "threshold_shift_V": -0.015, "largest_force_left_eV_per_angstrom": 0.115, "dopants": {"Mo": {"effective_coordination_number": 3.91, "oxygen_bond_angstrom": 1.776, "share_of_its_oxygens_on_Si": 0.16, "share_of_its_oxygens_on_Hf": 0.36}, "Sc": {"effective_coordination_number": 4.97, "oxygen_bond_angstrom": 2.069, "share_of_its_oxygens_on_Si": 0.09, "share_of_its_oxygens_on_Hf": 0.45}}, "Si_O_Si_bridges": 45, "oxygens_on_one_Si": 6, "O_O_bonds": 0}, "structure_from_the_learned_potentials": {"cell_angstrom": [10.5, 10.5, 30.0], "elements": "O Si O Si O O O Si Si Si Si O O O O O O O Si O O O O O O O O Si Si O O O Si Si Si Si O O O O O Si O Si Si O O Si O O O Si Si Si O O Si O O O O O O O O O O Si Si O O Si O O O O Hf O Hf O Hf O O O O O O O Hf O O O O Hf O Hf Hf Hf Hf Hf O O O O O O O O Hf Hf O O O O O O O O Hf Hf O O Hf O Hf O O Hf O Hf O Hf O O Hf O Hf O Hf Hf O Hf O O Mo O O O O O O O O O Sc O Mo O Mo O O Mo O O Mo Sc O Mo O O O O O", "tags": "11100011011101111000110011011101001011001111000111100000000100000100000112211211111112122112122122112222121111211122211212222222211211212212112211111111111111111111111111111", "positions_angstrom": [[8.198, 4.3, 11.562], [4.046, 2.927, 11.733], [6.68, 2.806, 9.641], [8.991, 2.382, 6.266], [5.299, 9.043, 7.165], [9.316, 6.219, 5.18], [4.947, 9.69, 11.816], [8.559, 10.391, 14.153], [4.609, 7.704, 7.748], [1.929, 4.935, 11.133], [8.517, 0.12, 11.326], [1.92, 10.374, 10.304], [9.418, 9.768, 7.527], [10.11, 0.022, 11.504], [7.017, 5.396, 9.644], [2.64, 6.422, 10.993], [4.297, 5.232, 9.458], [3.86, 3.095, 8.053], [1.38, 1.75, 6.625], [6.755, 5.609, 5.172], [2.914, 4.042, 12.036], [4.44, 7.794, 9.35], [10.026, 8.776, 5.179], [5.055, 3.831, 5.914], [5.473, 3.759, 11.531], [8.427, 1.072, 10.043], [8.08, 2.36, 7.62], [4.144, 6.57, 10.384], [9.444, 5.381, 11.361], [9.209, 6.806, 12.137], [10.437, 7.407, 7.378], [8.117, 3.654, 14.797], [5.292, 5.45, 5.846], [2.692, 6.386, 6.197], [2.739, 0.972, 9.403], [8.342, 5.941, 8.806], [5.291, 6.82, 11.508], [9.598, 5.607, 9.745], [0.071, 2.704, 6.538], [8.96, 0.892, 5.561], [1.91, 4.273, 9.632], [0.686, 9.506, 10.868], [0.447, 4.918, 11.755], [10.221, 7.773, 13.036], [9.948, 10.167, 6.029], [8.339, 5.241, 7.365], [8.464, 3.611, 5.347], [7.445, 1.613, 8.89], [8.007, 0.619, 12.794], [0.875, 8.43, 12.075], [6.501, 8.329, 13.538], [4.161, 2.634, 6.531], [5.199, 0.071, 7.68], [8.218, 5.172, 5.746], [0.951, 0.298, 6.027], [2.693, 2.35, 5.859], [10.4, 7.28, 5.747], [2.547, 5.174, 7.29], [3.906, 0.121, 8.658], [10.472, 8.683, 9.673], [8.208, 7.57, 8.646], [5.4, 6.366, 7.213], [3.919, 6.022, 5.163], [6.625, 0.3, 8.388], [1.715, 1.569, 8.188], [3.477, 1.995, 10.486], [4.995, 1.237, 6.554], [9.597, 8.398, 8.377], [3.162, 4.442, 8.618], [3.12, 7.67, 7.091], [1.366, 6.71, 5.345], [6.817, 4.085, 10.631], [9.06, 0.533, 18.646], [1.874, 9.707, 24.833], [1.875, 6.209, 24.837], [4.306, 7.62, 19.06], [8.628, 4.519, 20.865], [1.872, 2.707, 24.834], [7.479, 0.124, 17.236], [3.086, 2.55, 20.456], [9.322, 0.66, 20.73], [3.673, 4.738, 19.603], [1.043, 0.524, 18.835], [5.424, 6.513, 21.151], [6.395, 0.756, 19.041], [4.279, 4.459, 22.824], [0.746, 9.176, 16.59], [9.529, 4.465, 22.823], [3.025, 7.958, 24.409], [8.777, 9.008, 17.269], [6.672, 4.335, 20.1], [9.532, 7.957, 22.824], [7.717, 2.23, 17.108], [3.021, 0.958, 24.406], [6.8, 0.96, 23.02], [5.402, 5.621, 19.16], [0.439, 9.707, 23.304], [5.69, 6.209, 23.308], [7.217, 7.935, 20.782], [3.559, 7.575, 20.908], [9.526, 0.964, 22.821], [1.554, 4.459, 23.019], [9.565, 9.711, 24.772], [9.563, 2.712, 24.774], [5.085, 4.332, 14.873], [9.567, 6.209, 24.779], [8.147, 6.861, 15.773], [5.936, 9.333, 17.465], [7.114, 2.601, 19.006], [1.979, 4.269, 20.72], [6.804, 4.46, 23.018], [3.643, 0.006, 15.002], [8.722, 4.157, 18.668], [7.452, 10.213, 15.271], [4.275, 0.959, 22.823], [7.126, 6.209, 24.837], [4.316, 9.71, 24.781], [0.025, 5.02, 20.091], [4.849, 9.824, 19.16], [8.271, 0.96, 24.405], [3.098, 9.52, 20.519], [4.316, 6.206, 24.777], [8.275, 7.958, 24.408], [1.559, 7.958, 23.018], [3.022, 4.457, 24.408], [7.123, 2.711, 24.835], [6.806, 7.958, 23.02], [5.686, 2.71, 23.307], [7.125, 9.708, 24.834], [2.118, 0.763, 20.515], [10.351, 3.389, 16.692], [5.687, 9.708, 23.308], [8.257, 9.589, 20.882], [0.495, 10.153, 21.231], [0.436, 2.709, 23.304], [3.648, 0.88, 18.735], [8.273, 4.46, 24.407], [1.55, 0.958, 23.017], [6.678, 7.429, 16.857], [0.438, 6.21, 23.308], [8.228, 2.416, 20.756], [3.47, 2.923, 18.316], [4.281, 7.964, 22.826], [4.313, 2.708, 24.776], [10.496, 9.662, 18.106], [9.612, 0.985, 14.867], [5.408, 3.252, 18.076], [2.786, 5.918, 14.492], [1.506, 3.685, 18.65], [9.36, 9.002, 13.814], [5.616, 9.294, 20.997], [4.098, 2.06, 13.113], [0.208, 3.353, 13.931], [3.067, 2.408, 16.263], [6.482, 3.677, 16.156], [2.151, 6.228, 21.236], [6.127, 8.492, 11.911], [3.4, 4.981, 17.078], [9.635, 2.829, 15.095], [6.21, 5.468, 17.244], [0.272, 6.971, 14.284], [4.048, 5.665, 15.571], [8.211, 6.312, 21.319], [6.944, 7.237, 18.936], [4.052, 1.627, 14.954], [9.913, 7.582, 15.902], [4.946, 7.241, 15.783], [10.445, 4.56, 18.196], [0.209, 8.358, 19.155], [5.678, 1.748, 15.614], [0.08, 6.071, 17.386], [7.673, 9.235, 11.065], [0.616, 2.597, 21.216]]}, "structure_after_r2SCAN": {"cell_angstrom": [10.5, 10.5, 30.0], "elements": "O Si O Si O O O Si Si Si Si O O O O O O O Si O O O O O O O O Si Si O O O Si Si Si Si O O O O O Si O Si Si O O Si O O O Si Si Si O O Si O O O O O O O O O O Si Si O O Si O O O O Hf O Hf O Hf O O O O O O O Hf O O O O Hf O Hf Hf Hf Hf Hf O O O O O O O O Hf Hf O O O O O O O O Hf Hf O O Hf O Hf O O Hf O Hf O Hf O O Hf O Hf O Hf Hf O Hf O O Mo O O O O O O O O O Sc O Mo O Mo O O Mo O O Mo Sc O Mo O O O O O", "tags": "11100011011101111000110011011101001011001111000111100000000100000100000112211211111112122112122122112222121111211122211212222222211211212212112211111111111111111111111111111", "positions_angstrom": [[8.224, 4.259, 11.536], [4.099, 2.882, 11.736], [6.671, 2.807, 9.62], [8.991, 2.382, 6.266], [5.299, 9.043, 7.165], [9.316, 6.219, 5.18], [4.991, 9.654, 11.905], [8.798, 10.258, 14.081], [4.609, 7.704, 7.748], [1.963, 4.85, 11.155], [8.535, 0.073, 11.318], [1.936, 10.383, 10.28], [9.418, 9.768, 7.527], [10.134, -0.008, 11.46], [7.026, 5.395, 9.648], [2.662, 6.346, 11.028], [4.308, 5.224, 9.449], [3.86, 3.095, 8.053], [1.38, 1.75, 6.625], [6.755, 5.609, 5.172], [2.943, 3.961, 12.064], [4.419, 7.778, 9.354], [10.026, 8.776, 5.179], [5.055, 3.831, 5.914], [5.497, 3.753, 11.523], [8.403, 1.067, 10.068], [8.08, 2.36, 7.62], [4.148, 6.548, 10.39], [9.494, 5.309, 11.334], [9.335, 6.721, 12.13], [10.437, 7.407, 7.378], [8.706, 3.528, 14.928], [5.292, 5.45, 5.846], [2.692, 6.386, 6.197], [2.749, 0.982, 9.394], [8.342, 5.941, 8.806], [5.308, 6.801, 11.5], [9.613, 5.582, 9.723], [0.071, 2.704, 6.538], [8.96, 0.892, 5.561], [1.935, 4.223, 9.642], [0.722, 9.491, 10.83], [0.467, 4.773, 11.739], [10.39, 7.691, 12.964], [9.948, 10.167, 6.029], [8.339, 5.241, 7.365], [8.464, 3.611, 5.347], [7.447, 1.609, 8.892], [8.071, 0.521, 12.822], [0.998, 8.395, 11.983], [6.61, 8.265, 13.541], [4.161, 2.634, 6.531], [5.199, 0.071, 7.68], [8.218, 5.172, 5.746], [0.951, 0.298, 6.027], [2.693, 2.35, 5.859], [10.4, 7.28, 5.747], [2.547, 5.174, 7.29], [3.906, 0.121, 8.658], [10.49, 8.664, 9.654], [8.208, 7.57, 8.646], [5.4, 6.366, 7.213], [3.919, 6.022, 5.163], [6.625, 0.3, 8.388], [1.715, 1.569, 8.188], [3.513, 1.976, 10.482], [4.995, 1.237, 6.554], [9.597, 8.398, 8.377], [3.162, 4.442, 8.618], [3.12, 7.67, 7.091], [1.366, 6.71, 5.345], [6.834, 4.073, 10.619], [9.739, 0.198, 18.627], [2.671, 9.243, 24.848], [2.672, 5.745, 24.853], [5.025, 7.162, 19.114], [9.353, 4.048, 20.912], [2.67, 2.243, 24.849], [8.15, -0.285, 17.269], [3.815, 2.12, 20.488], [10.162, 0.243, 20.705], [4.384, 4.3, 19.648], [1.674, 0.169, 18.963], [6.176, 6.063, 21.177], [7.081, 0.326, 19.067], [5.076, 3.996, 22.839], [1.538, 8.786, 16.622], [10.326, 4.001, 22.838], [3.822, 7.494, 24.424], [9.556, 8.746, 17.121], [7.387, 3.846, 20.133], [10.33, 7.493, 22.839], [8.314, 1.824, 17.051], [3.819, 0.494, 24.421], [7.597, 0.496, 23.036], [6.124, 5.167, 19.247], [1.236, 9.243, 23.319], [6.487, 5.745, 23.323], [8.028, 7.513, 20.799], [4.287, 7.113, 20.964], [10.323, 0.5, 22.836], [2.351, 3.996, 23.034], [10.362, 9.247, 24.787], [10.36, 2.248, 24.789], [5.583, 4.068, 14.866], [10.364, 5.745, 24.795], [8.757, 6.564, 15.831], [6.636, 8.889, 17.53], [7.838, 2.154, 19.012], [2.684, 3.827, 20.734], [7.601, 3.997, 23.033], [4.262, -0.298, 14.763], [9.417, 3.711, 18.686], [7.868, 10.004, 15.331], [5.072, 0.495, 22.839], [7.923, 5.745, 24.852], [5.113, 9.246, 24.797], [0.728, 4.57, 20.1], [5.576, 9.373, 19.228], [9.068, 0.496, 24.421], [3.877, 9.061, 20.61], [5.113, 5.743, 24.792], [9.072, 7.494, 24.423], [2.356, 7.495, 23.033], [3.819, 3.993, 24.423], [7.92, 2.247, 24.85], [7.603, 7.494, 23.035], [6.483, 2.246, 23.323], [7.922, 9.244, 24.849], [2.893, 0.308, 20.575], [10.996, 2.871, 16.77], [6.484, 9.244, 23.324], [9.071, 9.171, 20.854], [1.292, 9.676, 21.276], [1.234, 2.246, 23.32], [4.325, 0.404, 18.809], [9.07, 3.996, 24.422], [2.348, 0.494, 23.032], [7.241, 6.984, 16.905], [1.236, 5.746, 23.323], [8.977, 1.954, 20.766], [4.162, 2.469, 18.351], [5.078, 7.501, 22.842], [5.11, 2.245, 24.791], [11.209, 9.328, 18.068], [9.978, 0.808, 14.645], [6.09, 2.763, 18.088], [3.153, 5.6, 14.74], [2.196, 3.248, 18.67], [9.5, 8.89, 13.63], [6.418, 8.841, 21.029], [4.244, 1.986, 13.091], [0.77, 3.177, 14.053], [3.68, 1.927, 16.332], [6.993, 3.29, 16.147], [2.85, 5.773, 21.279], [6.167, 8.452, 11.935], [4.037, 4.48, 17.161], [10.156, 2.573, 15.137], [6.822, 5.034, 17.289], [0.605, 6.927, 14.155], [4.532, 5.304, 15.669], [8.932, 5.837, 21.348], [7.686, 6.808, 18.962], [4.542, 1.352, 14.844], [10.573, 7.176, 15.978], [5.462, 6.855, 15.901], [11.128, 4.092, 18.209], [0.776, 8.015, 19.124], [6.226, 1.542, 15.287], [0.74, 5.593, 17.352], [7.682, 9.197, 11.035], [1.361, 2.121, 21.235]]}, "run_times": ["melt and quench of 2 cells with the learned potential PET-MAD, 64 runs (173 atoms): 3,276 to 6,754 s each on 4 vCPUs (AMD EPYC).", "r²SCAN relaxation, 128 runs (173 atoms): 110 to 1,056 s each on 16 vCPUs (AMD EPYC, Intel Xeon).", "HSE06 single point, 4 runs (173 atoms): 512 to 878 s each on 16 vCPUs (AMD EPYC, Intel Xeon)."]}